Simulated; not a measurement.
{"title": "HCl turning OH into H₂O, with H₂O as the proton's relay, on hydroxylated α-Al₂O₃(0001), with 5.1 terminal OH and 5.1 bridging OH per nm²", "sort": "an anion's removal by an acid", "process": "chemical etching, by neutral molecules or atoms in a vacuum, with no ions, light or solvent", "equation": "*Al + *OH + HCl(g) + H₂O(g) → *Al–Cl + H₂O(g) + H₂O(g)", "notation": "A star marks an atom that is bound to the rest of the solid, a dot a dangling bond, and (g) one molecule or atom in the gas.", "surface": "hydroxylated α-Al₂O₃(0001), with 5.1 terminal OH and 5.1 bridging OH per nm².", "molecules": ["HCl, hydrogen chloride", "H₂O, water"], "series": [{"series": "A molecule parts over two of the surface's atoms (the proton's relay: H₂O; the surface: hydroxylated α-Al₂O₃(0001), with 5.1 terminal OH and 5.1 bridging OH per nm²; the atoms to which its halves are drawn: Al and OH)", "what_changes": "the etchant", "here": "HCl"}, {"series": "A molecule parts over two of the surface's atoms (the etchant: HCl; the surface: hydroxylated α-Al₂O₃(0001), with 5.1 terminal OH and 5.1 bridging OH per nm²; the atoms to which its halves are drawn: Al and OH)", "what_changes": "the proton's relay", "here": "H₂O"}, {"series": "A molecule parts over two of the surface's atoms (the etchant: HCl; the proton's relay: H₂O; the atoms to which its halves are drawn: a cation and OH)", "what_changes": "the surface and its site", "here": "hydroxylated α-Al₂O₃(0001), with 5.1 terminal OH and 5.1 bridging OH per nm²; Al and OH"}], "method": {"slab": "The slab was cut from the bulk crystal, with 4 Al–O₃–Al layers, of which the lowest is held. Water was split on it, at places that were sought with the learned potential PET-MAD and ranked in r²SCAN+rVV10. Its back has the same ending, which is held too. For this record DFT relaxed all but the 56 held atoms of the slab's 182 (Al₅₆H₂₈O₉₈), in a periodic cell of 12.58 by 12.58 Å at 120° (1.37 nm²) that is 27.5 Å high. The cell's sides and the held atoms' places were set beforehand, with our DFT code, another plane-wave PAW code.", "dft": "Plane-wave PAW DFT in VASP 6.6.1, with a cutoff of 500 eV, the Γ point alone, Gaussian smearing of 0.01 eV and a dipole correction. Each gas is one molecule in a box, at the same cutoff. The PAW datasets are VASP's Al, Cl_h, H_GW and O_GW_new, whose projectors are applied in real space on slabs. Structures were converged on r²SCAN+rVV10's own forces, to 0.03 eV/Å unless a doubt says otherwise, by our optimiser, in which a learned potential only chooses the next point. Each energy is then a single point from a fresh start, with its total moment held at a whole number. Where a closed shell on a slab had orbitals that polarise easily, or a narrow gap, a start with opposed moments was tried too, and a triplet if that won, if the gap was narrow or, in r²SCAN+rVV10, if one atom had filled and empty levels close together. A molecule with a small gap was tried at other total moments. Other methods began from r²SCAN+rVV10's moments, and on a slab kept an open shell's total. The lowest state is given, and that search can miss a lower one. The values in HSE06-D3(BJ), rev-vdW-DF2 and RPBE are such single points on r²SCAN+rVV10's structures, and not those methods' own minima or saddles. RPBE has no dispersion term, so can put a state that dispersion binds, as it does a large adsorbed molecule, far too high. Short launches in RPBE start each run, seed its spins, and print the charges of r²SCAN+rVV10's orbitals, which they then hold still. Their energies and forces, of which VASP can warn, aren't used. HSE06's exact exchange is on VASP's coarser grid (PRECFOCK = Fast), which by an estimate puts about 1% of such cases off by 0.02 to 0.05 eV, or over 10% of a small value.", "search": "Paths were searched with the potential PET-MAD (PET-MAD-S 1.6, learned from r²SCAN without spin), with D3(BJ) added. From 1 choice of reacting atoms it relaxed 230 poses with the bonds half made, tried to climb from 29 of them to saddles, and drove the bonds from 16 other starts, and found 12 paths, repeats included. 6 of the lowest paths were then tried in DFT. The record gives one that runs downhill from the gas if there is one, and otherwise the lowest, preferring those without side reactions. Each saddle has a negative curvature in DFT, and was followed down on both sides. A lower path, or another reaction altogether, may exist. Any barrier between the gas and the path's start wasn't searched for in DFT. Beside those counts, a second search from 40 new starts, with another learned potential, offered DFT two further paths. The lowest product was also sought by a second search, from new starts.", "zero_point_terms": "They are harmonic, from the vibrations of 12 atoms at and around the reacting bonds, with all the others held. DFT's are from central differences of 0.03 Å, which soften the turning of an X–H, so that a free H₂'s or HF's reads up to about 200i cm⁻¹. "}, "known_errors": ["This sort of step hasn't been checked against measurements. Where 17 saddles from the same search were set against experiments, mostly for small molecules on silicon and metals, r²SCAN+rVV10's energy from the gas was off by 0.38 eV on average (70% of their mean size), and too low in 16. These checks, and any counts of repeated searches, are from calculations in our DFT code, another code. The quickest 26 of 28 steps that were searched afresh in both codes had the same sort of outcome, though in one a search found only a part of the path. Their r²SCAN+rVV10 barriers and other energies differed by a mean 0.018 eV (under 2%), and by at most 0.05 eV but for two reaction energies (0.13 and 0.28 eV), whose searches probably found different products. The other 2 weren't compared.", "In a random 44 steps with a whole barrier, a harder search from another seed moved that by a mean 0.04 eV (3%), and lowered no highest saddle by over 0.05 eV, but in two it found only a barrier 0.3 or 0.5 eV (5 or 48%) higher. Of eight with a partial or stray path, it lowered one by 1.05 eV (75% of those barriers' mean). Of 11 with no barrier, it gave a saddle in one. ", "Energies are electronic ones, extrapolated to no smearing, with no zero-point, thermal or entropy terms and no spin–orbit coupling. They hold for this slab and coverage, and the slab's size wasn't varied for this case."], "doubts": ["Some of these results are doubtful; see the notes after them."], "reacting_bonds": {"mechanism_searched": "The molecule's Cl goes to Al. Its H goes to OH, which leaves as H₂O. The proton goes by way of H₂O, which takes it and gives up one of its own.", "site_and_mechanism": "over two bonded atoms", "bonds_to_form": ["Al155–Cl183", "O185–H184", "O170–H186"], "bonds_to_break": ["Cl183–H184", "O185–H186"], "bonds_free_to_break_or_stay": ["O170–Al155"]}, "outcome": "One saddle was found on the path. The step's largest rise is from the path's start to the products apart.", "values": [{"quantity": "barrier, for a later part of the step", "definition": "The energy of the saddle less that of the path's start.", "eV": {"r²SCAN+rVV10": 0.29, "HSE06-D3(BJ)": 0.28, "rev-vdW-DF2": 0.28, "RPBE": 0.19}, "agreement": "The slab's 3 methods with dispersion span 0.01 eV, or 3% of r²SCAN+rVV10's value.", "zero_point_term_to_add_eV": {"r²SCAN+rVV10": -0.03}}, {"quantity": "saddle's energy from the gas, for a later part of the step", "definition": "The energy of the saddle less that of the reactants apart. It's negative where the saddle lies below the gas's level.", "eV": {"r²SCAN+rVV10": -1.82, "HSE06-D3(BJ)": -1.71, "rev-vdW-DF2": -1.66, "RPBE": -0.55}, "agreement": "The slab's 3 methods with dispersion agree on the sign, and span 0.16 eV, or 9% of r²SCAN+rVV10's value. RPBE, without dispersion, has the same sign as r²SCAN+rVV10.", "zero_point_term_to_add_eV": {"r²SCAN+rVV10": 0.21}}, {"quantity": "reverse barrier, for a part of the step", "definition": "The energy of the saddle less that of the path's end.", "eV": {"r²SCAN+rVV10": 0.24, "HSE06-D3(BJ)": 0.26, "rev-vdW-DF2": 0.23, "RPBE": 0.3}, "agreement": "The slab's 3 methods with dispersion span 0.03 eV, or 12% of r²SCAN+rVV10's value.", "zero_point_term_to_add_eV": {"r²SCAN+rVV10": -0.05}}, {"quantity": "largest rise", "definition": "Each method's own largest rise from one state to a later one, between the reactants and the products, among the states that it calculated. In r²SCAN+rVV10 it's from the path's start to the products apart.", "eV": {"r²SCAN+rVV10": 1.87, "HSE06-D3(BJ)": 1.66, "rev-vdW-DF2": 1.73, "RPBE": 0.66}, "agreement": "The slab's 3 methods with dispersion span 0.21 eV, or 11% of r²SCAN+rVV10's value.", "zero_point_term_to_add_eV": {"r²SCAN+rVV10": -0.17}}, {"quantity": "adsorption energy", "definition": "The energy of the adsorbed complex less that of the reactants apart. It's negative where the gas binds, before it reacts. Only places near the reacting sites were searched.", "eV": {"r²SCAN+rVV10": -1.4, "HSE06-D3(BJ)": -1.25, "rev-vdW-DF2": -1.23, "RPBE": -0.13}, "agreement": "The slab's 3 methods with dispersion agree on the sign, and span 0.17 eV, or 12% of r²SCAN+rVV10's value. RPBE, without dispersion, has the same sign as r²SCAN+rVV10.", "zero_point_term_to_add_eV": {"r²SCAN+rVV10": 0.18}}, {"quantity": "reaction energy", "definition": "The energy of the products apart less that of the reactants apart. It's negative where the step releases energy. The surface after was relaxed from this path's end, and may not be in its lowest form.", "eV": {"r²SCAN+rVV10": -0.23, "HSE06-D3(BJ)": -0.33, "rev-vdW-DF2": -0.22, "RPBE": -0.19}, "agreement": "The slab's 3 methods with dispersion agree on the sign, and span 0.11 eV, or 48% of r²SCAN+rVV10's value. RPBE, without dispersion, has the same sign as r²SCAN+rVV10.", "zero_point_term_to_add_eV": {"r²SCAN+rVV10": 0.06}}, {"quantity": "reaction energy to the lowest product found", "definition": "The same equation's energy, to the lowest product of a separate search over sites and conformers, which a learned potential proposed and DFT relaxed. No path to that product was calculated. This case's series take this value. Its route or site: over two bonded atoms. In it Al155 is bonded to O141, O136, O151 and Cl183; Cl183 is bonded to Al155.", "eV": {"r²SCAN+rVV10": -0.33, "HSE06-D3(BJ)": -0.42, "rev-vdW-DF2": -0.31, "RPBE": -0.28}, "agreement": "The slab's 3 methods with dispersion agree on the sign, and span 0.11 eV, or 33% of r²SCAN+rVV10's value. RPBE, without dispersion, has the same sign as r²SCAN+rVV10."}, {"quantity": "reaction energy before anything leaves", "definition": "The energy of the path's end less that of the reactants apart.", "eV": {"r²SCAN+rVV10": -2.06, "HSE06-D3(BJ)": -1.97, "rev-vdW-DF2": -1.89, "RPBE": -0.85}, "agreement": "The slab's 3 methods with dispersion agree on the sign, and span 0.17 eV, or 8% of r²SCAN+rVV10's value. RPBE, without dispersion, has the same sign as r²SCAN+rVV10.", "zero_point_term_to_add_eV": {"r²SCAN+rVV10": 0.26}}, {"quantity": "desorption energy of what leaves", "definition": "The energy of the products apart less that of the path's end. It includes the surface's relaxation afterwards, and no barrier to it was searched for.", "eV": {"r²SCAN+rVV10": 1.83, "HSE06-D3(BJ)": 1.64, "rev-vdW-DF2": 1.68, "RPBE": 0.66}, "agreement": "The slab's 3 methods with dispersion agree on the sign, and span 0.19 eV, or 10% of r²SCAN+rVV10's value. RPBE, without dispersion, has the same sign as r²SCAN+rVV10.", "zero_point_term_to_add_eV": {"r²SCAN+rVV10": -0.2}}], "notes": ["No rate is given, since the barrier or the vibrations that were calculated don't support one."], "states": {"about": "All of these are r²SCAN+rVV10's, unless a key names another method. An atom's number is its place in the cell, and a bonded neighbour is any atom within about 1.3 times the sum of the covalent radii, which at a saddle can be a mere contact. Energies count from the surface before the step, with any arriving gas far away. An imaginary wavenumber is from DFT's curvature along a direction that the optimiser's model gave, so its size is roughly a lower limit. Stiff vibrations are the harmonic ones above 1300 cm⁻¹, of the atoms around the reacting bonds alone. A slab's gap and edges are those of the whole thin slab at its k-points, surface states and underside included, so they aren't the material's own. Where a molecule has no bound empty level, its LUMO is a state of its box. The dipole is the whole cell's, and is positive where its positive end is on top. Bader's charges are from VASP's smooth valence density, in basins that critic2 found, and in tests lay up to 0.23 e from those of our DFT code (about 6% of Si's, and 10% of H's). ", "in_order": [{"state": "the surface before the step", "is": "a minimum", "lengths_Å": {"O170–Al155": 1.7}, "stiff_vibrations_per_cm": [3627, 3880], "bonded_neighbours_Å": {"Al155": "O170 1.70, O141 1.74, O136 1.75, O151 1.85", "O170": "H177 0.96, Al155 1.70"}, "bader_charges_e": {"Al155": 2.48, "O170": -1.45}, "gap_eV": {"r²SCAN+rVV10": 5.72, "HSE06-D3(BJ)": 6.73}, "band_edges_from_the_vacuum_eV": {"r²SCAN+rVV10": {"highest_filled": -7.48, "lowest_empty": -1.76}, "HSE06-D3(BJ)": {"highest_filled": -8.36, "lowest_empty": -1.63}}, "dipole_e_Å": -0.02}, {"state": "the first arriving gas", "is": "a molecule of HCl", "lengths_Å": {"Cl183–H184": 1.28}, "stiff_vibrations_per_cm": [2979], "bonded_neighbours_Å": {"Cl183": "H184 1.28", "H184": "Cl183 1.28"}, "bader_charges_e": {"Cl183": -0.3, "H184": 0.3}, "homo_lumo_gap_eV": {"r²SCAN+rVV10": 7.79, "HSE06-D3(BJ)": 8.3}}, {"state": "the second arriving gas", "is": "a molecule of H₂O", "lengths_Å": {"O185–H186": 0.96}, "stiff_vibrations_per_cm": [1629, 3778, 3882], "bonded_neighbours_Å": {"O185": "H186 0.96, H187 0.96", "H186": "O185 0.96"}, "bader_charges_e": {"O185": -1.25, "H186": 0.62}, "homo_lumo_gap_eV": {"r²SCAN+rVV10": 7.19, "HSE06-D3(BJ)": 7.95}}, {"state": "the adsorbed complex", "is": "a minimum off the path, the lowest that was found with the gas whole, which may lie at another site", "energy_eV": -1.4, "lengths_Å": {"O185–H184": 1.63, "Cl183–H184": 1.35, "O185–H186": 0.99, "O185–H163": 1.68, "H187–O174": 1.73}, "stiff_vibrations_per_cm": [1544, 2075, 2918, 3238, 3392, 3830], "bonded_neighbours_Å": {"H163": "O151 1.01", "O174": "H178 0.96, Al158 1.73", "Cl183": "H184 1.35", "H184": "Cl183 1.35", "O185": "H186 0.99, H187 0.99", "H186": "O185 0.99", "H187": "O185 0.99"}, "bader_charges_e": {"H163": 0.69, "O174": -1.44, "Cl183": -0.48, "H184": 0.45, "O185": -1.35, "H186": 0.69, "H187": 0.7, "sum over the atoms from the gas": 0.0}, "gap_eV": {"r²SCAN+rVV10": 5.69, "HSE06-D3(BJ)": 6.7}, "dipole_e_Å": 0.15}, {"state": "the path's start", "is": "a minimum", "energy_eV": -2.11, "lengths_Å": {"Al155–Cl183": 3.64, "O185–H184": 1.02, "O170–H186": 1.43, "Cl183–H184": 3.68, "O185–H186": 1.07, "O170–Al155": 1.75}, "stiff_vibrations_per_cm": [1649, 1695, 2074, 2590, 2682, 2819, 3781], "bonded_neighbours_Å": {"Al155": "O141 1.73, O136 1.73, O170 1.75, O151 1.81", "O170": "H177 0.96, Al155 1.75", "Cl183": "Al158 2.43", "H184": "O185 1.02", "O185": "H184 1.02, H187 1.03, H186 1.07", "H186": "O185 1.07"}, "bader_charges_e": {"Al155": 2.48, "O170": -1.44, "Cl183": -0.79, "H184": 0.7, "O185": -1.37, "H186": 0.69, "sum over the atoms from the gas": -0.06}, "gap_eV": {"r²SCAN+rVV10": 5.37, "HSE06-D3(BJ)": 6.22}, "dipole_e_Å": 0.3, "other_bonds_since_the_reactants": "Al158–Cl183 formed"}, {"state": "the saddle", "is": "a saddle", "energy_eV": -1.82, "lengths_Å": {"Al155–Cl183": 3.04, "O185–H184": 0.99, "O170–H186": 1.36, "Cl183–H184": 2.18, "O185–H186": 1.09, "O170–Al155": 1.81}, "angles_deg": {"H184–Cl183–Al155": 80, "O170–Al155–Cl183": 78, "Cl183–H184–O185": 142, "H186–O185–H184": 101, "O185–H186–O170": 170, "Al155–O170–H186": 115}, "stiff_vibrations_per_cm": [1366, 1577, 1653, 1869, 2604, 2940, 3348, 3780], "bonded_neighbours_Å": {"Al155": "O136 1.74, O141 1.74, O170 1.81, O151 1.85", "O170": "H177 0.96, Al155 1.81", "Cl183": "none", "H184": "O185 0.99", "O185": "H184 0.99, H187 1.03, H186 1.09", "H186": "O185 1.09"}, "bader_charges_e": {"Al155": 2.48, "O170": -1.42, "Cl183": -0.77, "H184": 0.68, "O185": -1.32, "H186": 0.68}, "gap_eV": {"r²SCAN+rVV10": 5.34, "HSE06-D3(BJ)": 6.11}, "dipole_e_Å": 0.08}, {"state": "the path's end", "is": "a minimum", "energy_eV": -2.06, "lengths_Å": {"Al155–Cl183": 2.27, "O185–H184": 0.97, "O170–H186": 1.09, "Cl183–H184": 2.58, "O185–H186": 1.37, "O170–Al155": 1.99}, "stiff_vibrations_per_cm": [1372, 1590, 1627, 1857, 3101, 3470, 3727, 3728], "bonded_neighbours_Å": {"Al155": "O136 1.76, O141 1.77, O151 1.94, O170 1.99, Cl183 2.27", "O170": "H177 0.97, H186 1.09, Al155 1.99", "Cl183": "Al155 2.27", "H184": "O185 0.97", "O185": "H184 0.97, H187 1.00", "H186": "O170 1.09"}, "bader_charges_e": {"Al155": 2.49, "O170": -1.38, "Cl183": -0.81, "H184": 0.66, "O185": -1.32, "H186": 0.69}, "gap_eV": {"r²SCAN+rVV10": 5.5, "HSE06-D3(BJ)": 6.47}, "dipole_e_Å": 0.27}, {"state": "the surface after the step", "is": "a minimum", "lengths_Å": {"Al155–Cl183": 2.1}, "stiff_vibrations_per_cm": [3620], "bonded_neighbours_Å": {"Al155": "O141 1.73, O136 1.74, O151 1.84, Cl183 2.10", "Cl183": "Al155 2.10"}, "bader_charges_e": {"Al155": 2.46, "Cl183": -0.81}, "gap_eV": {"r²SCAN+rVV10": 5.73, "HSE06-D3(BJ)": 6.73}, "band_edges_from_the_vacuum_eV": {"r²SCAN+rVV10": {"highest_filled": -7.71, "lowest_empty": -1.98}, "HSE06-D3(BJ)": {"highest_filled": -8.56, "lowest_empty": -1.83}}, "dipole_e_Å": -0.2}, {"state": "the first leaving gas", "is": "a molecule of H₂O", "lengths_Å": {"O170–H186": 0.96}, "stiff_vibrations_per_cm": [1636, 3783, 3886], "bonded_neighbours_Å": {"O170": "H186 0.96, H177 0.96", "H186": "O170 0.96"}, "bader_charges_e": {"O170": -1.25, "H186": 0.62}, "homo_lumo_gap_eV": {"r²SCAN+rVV10": 7.2, "HSE06-D3(BJ)": 7.96}}, {"state": "the second leaving gas", "is": "a molecule of H₂O", "lengths_Å": {"O185–H184": 0.96}, "stiff_vibrations_per_cm": [1632, 3780, 3883], "bonded_neighbours_Å": {"H184": "O185 0.96", "O185": "H187 0.96, H184 0.96"}, "bader_charges_e": {"H184": 0.62, "O185": -1.24}, "homo_lumo_gap_eV": {"r²SCAN+rVV10": 7.19, "HSE06-D3(BJ)": 7.95}}]}, "structures": {"about": "Positions in Å of the reacting groups and the atoms that hold them, with the vacuum along +z. The minima and saddles are r²SCAN+rVV10's. The slab is periodic in its plane, so two bonded atoms may be printed a cell apart.", "the path's start": "O136 8.78 5.77 15.36; O141 10.58 3.54 15.42; O151 7.78 3.07 15.50; Al155 9.10 4.20 16.02; Al158 5.55 1.11 16.31; O170 9.01 4.49 17.75; H177 8.98 3.74 18.35; Cl183 6.71 2.35 18.05; H184 6.39 6.01 18.23; O185 7.35 6.19 18.51; H186 8.03 5.45 18.17; H187 7.65 7.13 18.25", "the saddle": "O136 8.74 5.75 15.38; O141 10.58 3.51 15.38; O151 7.82 3.09 15.55; Al155 9.17 4.22 16.11; Al158 5.52 1.08 16.13; O170 9.96 4.92 17.58; H177 10.54 4.37 18.11; Cl183 7.11 3.64 18.27; H184 7.63 5.69 18.77; O185 8.40 6.30 18.86; H186 9.17 5.74 18.33; H187 8.22 7.22 18.43", "the path's end": "O136 8.76 5.73 15.43; O141 10.56 3.53 15.44; O151 7.79 3.10 15.44; Al155 9.15 4.22 16.26; Al158 5.53 1.07 16.11; O170 10.36 5.16 17.53; H177 11.03 4.64 17.98; Cl183 8.01 3.67 18.15; H184 8.27 6.03 19.14; O185 9.06 6.58 19.04; H186 9.85 5.82 18.23; H187 8.75 7.43 18.62"}, "notes_on_the_results": {"doubts": ["At the path's start Cl183–H184 parted already. No saddle was located for that, and one may lie higher."]}, "run_times": ["search for the step's paths with the learned potential PET-MAD and D3(BJ) (187 atoms): 11,230 s on 16 vCPUs (AMD EPYC).", "starts for a second search with the learned potential PET-MAD and D3(BJ) (187 atoms): 889 s on 8 vCPUs (AMD EPYC).", "searches for saddles and their ends with a learned potential, and not DFT (187 atoms): 277 s on one shared H100.", "single points on a second search's paths with the learned potential PET-MAD and D3(BJ) (187 atoms): 343 s on 4 vCPUs (AMD EPYC).", "r²SCAN+rVV10 relaxation in VASP, with the learned potential PET-MAD choosing the steps, 9 runs (181 to 187 atoms): 484 to 1,533 s each on 32 vCPUs (AMD EPYC, Intel Xeon).", "r²SCAN+rVV10 single point in VASP, after a rough start in RPBE, 12 runs (181 to 187 atoms): 319 to 694 s each on 32 vCPUs (AMD EPYC, Intel Xeon).", "r²SCAN+rVV10 relaxation of a molecule in VASP, with the learned potential PET-MAD choosing the steps, 4 runs (2 to 3 atoms): 57 to 119 s each on 8 vCPUs (AMD EPYC, Intel Xeon).", "r²SCAN+rVV10 single point of a molecule in VASP, after a rough start in RPBE, 4 runs (2 to 3 atoms): 91 s each on 8 vCPUs (AMD EPYC, Intel Xeon).", "r²SCAN+rVV10 search for saddles and their ends in VASP, with the learned potential PET-MAD choosing the steps (187 atoms): 15,421 s on 32 vCPUs (Intel Xeon).", "search for the lowest product with the learned potential PET-MAD and D3(BJ), 2 runs (184 to 187 atoms): 229 to 318 s each on 16 vCPUs (AMD EPYC).", "first guesses at the step's saddles with the learned potential PET-MAD and D3(BJ) (184 atoms): 650 s on 16 vCPUs (AMD EPYC).", "relaxations with a learned potential, and not DFT (181 atoms): 26 s on one shared H100.", "checks of the proposed structures with the learned potential PET-MAD and D3(BJ) (184 atoms): 55 s on 8 vCPUs (AMD EPYC).", "relaxations with the learned potential PET-MAD and D3(BJ) (181 atoms): 71 s on 8 vCPUs (AMD EPYC).", "rev-vdW-DF2 single point in VASP, after a rough start in RPBE, 7 runs (181 to 187 atoms): 281 to 742 s each on 16 vCPUs (AMD EPYC, Intel Xeon).", "RPBE single point in VASP, after a rough start in RPBE, 7 runs (181 to 187 atoms): 224 to 554 s each on 16 vCPUs (AMD EPYC, Intel Xeon).", "HSE06-D3(BJ) single point in VASP, after a rough start in RPBE, 7 runs (181 to 187 atoms): 865 to 1,283 s each on 32 vCPUs (AMD EPYC, Intel Xeon).", "rev-vdW-DF2 single point of a molecule in VASP, after a rough start in RPBE, 4 runs (2 to 3 atoms): 30 to 48 s each on 8 vCPUs (AMD EPYC, Intel Xeon).", "RPBE single point of a molecule in VASP, after a rough start in RPBE, 4 runs (2 to 3 atoms): 14 to 26 s each on 8 vCPUs (AMD EPYC, Intel Xeon).", "HSE06-D3(BJ) single point of a molecule in VASP, after a rough start in RPBE, 4 runs (2 to 3 atoms): 25 to 37 s each on 8 vCPUs (AMD EPYC, Intel Xeon).", "r²SCAN+rVV10 force constants by finite differences in VASP, 6 runs (181 to 187 atoms): 4,202 to 11,810 s each on 32 vCPUs (AMD EPYC, Intel Xeon).", "r²SCAN+rVV10 force constants by finite differences in VASP, 4 runs (2 to 3 atoms): 359 to 425 s each on 8 vCPUs (AMD EPYC, Intel Xeon)."]}